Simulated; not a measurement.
{"formula": "Nb3TeI7", "space_group": "P6_3mc", "property": "refractive index and optical absorption", "method": {"name": "r²SCAN+rVV10 by independent particles, moved to HSE06's gap, without excitons, local fields, phonons or spin–orbit coupling", "program": "dft", "known_error": "In our tests on 54 crystals with direct gaps over 1.2 eV, it missed the refractive index measured below the gap by 3% on average, while Abbe numbers were about a quarter too high, and absorption near the edge was often only half the measured."}, "notes": ["Local fields would lower the index and the absorption most for light polarised perpendicular to its layers. In our tests on four layered semiconductors, that index less the one within the layers was 0.2 to 0.6 too high, so a large birefringence may be half the real one, and a small one many times too small or of the wrong sign. If p, d or f levels of Te and I form a band edge, spin–orbit coupling mixes them, which can brighten a weak or forbidden transition, though not one that parity forbids.", "The onsets share the error of HSE06's gap. We have no test on such crystals, and in our tests on other compounds of early transition metals HSE06 was usually wider than the measured gap, mostly an edge of absorption, by 0.4 to 1.0 eV."], "caution": "Some of these results are doubtful; see the notes after them.", "structure": {"cell": {"a": 7.664, "c": 13.939}, "sites": [["Nb", "6c", 0.132, 0.868, 0], ["Te", "2a", 0, 0, 0.1482], ["I", "2b", "1/3", "2/3", 0.8937], ["I", "6c", 0.1691, 0.8309, 0.3685], ["I", "6c", 0.4985, 0.5015, 0.6114]], "relaxed_in": "r²SCAN+rVV10", "starting_structure": "a calculated one from the Materials Project"}, "values": {"refractive_index_at_long_wavelengths": 2.96, "electronic_permittivity": 8.75, "refractive_index_at_589_nm": 3.23, "refractive_index_at_589_nm_by_polarisation": {"across c": 3.52, "along c": 2.63}, "birefringence_at_long_wavelengths": 0.23, "birefringence_at_589_nm": 0.886, "abbe_number": null, "onset_of_direct_absorption_at_1_per_μm_eV": 1.31, "onset_above_band_gap_eV": 0.08, "onset_of_direct_absorption_at_10_per_μm_eV": 1.9, "direct_absorption_at_589_nm_per_μm": 13, "efficiency_of_an_ideal_solar_cell_0.5_μm_thick_by_direct_absorption_percent": 31.1}, "ground_state": {"method": "r²SCAN+rVV10", "program": "dft", "energy_above_hull_meV_per_atom": 0, "magnetic_order": "none"}, "notes_on_the_results": {"notes": ["Every transition is moved up by 0.55 eV, which makes the least direct gap 1.23 eV, as in HSE06. That is also its band gap.", "The transition across r²SCAN+rVV10's least direct gap, at Γ, is weak: its Kane energy 2|p|²/m is 0.08 eV, as a mean over polarisations (0.11 across c and 0.00 along c). That is summed over the 2 transitions within about 0.03 eV of the lowest. The first transition at that point whose mean Kane energy is 1 eV or more lies 1.49 eV higher.", "The polarisations' onsets lie close together: their spread, from where one reaches 1 per μm to where all do, is 0.08 eV.", "Up to 8 eV, the mean ε₂, smoothed by 0.1 eV, has peaks of 4.5 at 2.2 eV, 9.3 at 3.3 eV and 8.2 at 5.4 eV.", "Light of 589 nm lies above the direct gap, so the index there is the real part of a complex one, which we haven't tested and which can change fast with the wavelength. The mean index doesn't rise from 656 nm to 486, where it is 3.57 and 3.12, so it has no Abbe number.", "Sunlight (AM1.5G) offers 38.6 mA/cm² above the band gap of 1.23 eV, of which a film 500 nm thick on a mirror, with no reflection at its front, absorbs 36.3. With only the radiative loss of a perfect absorber with that gap, a film's efficiency would be 31.1%.", "Spin–orbit coupling, which is left out, narrows the least direct gap by 0.11 eV, and may move the onsets by as much.", "The remaining notes are on the crystal's structure and ground state.", "The ground state's band edges weren't searched for again with spin–orbit coupling, so its gap with that may be too wide.", "At its size, the gap in r²SCAN+rVV10 is typically 20 to 40% too narrow, by our tests, and can be under half the real one."]}, "run_times": {"this_property": ["HSE06 single point with band energies (22 atoms, 32 k-points, bands at 2 k-points): 2.1 min on 32 vCPUs (Intel Xeon).", "r²SCAN+rVV10 single point with independent-particle optics (22 atoms, 75 k-points, 327 bands, k·p interpolation between the k-points): 59 s on 16 vCPUs (AMD EPYC).", "r²SCAN+rVV10 single point with independent-particle optics (22 atoms, 75 k-points, 1 k-point for the optics, 66 empty bands): 30 s on 16 vCPUs (AMD EPYC).", "Together these used 93 vCPU-minutes."]}}